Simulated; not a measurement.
{"property": "how strain changes a hop's barrier", "host": "fcc Al", "formula": "Al", "defect": "Au on a site of Al paired with a vacancy of Al", "symbol": "Au_Al–v_Al", "method": "Plane-wave PAW DFT, in a supercell of 108 sites with 6×6×6 k-points, Methfessel–Paxton smearing of 0.2 eV and the defect's own symmetry, at 0 K and without vibrations, dispersion or spin–orbit coupling. The starts are the lowest form and the highest saddle of the lowest path for long-range travel that a search with elastic bands had found in r²SCAN, without strain and with an older build. That path keeps the vacancy within 4.0 Å of the guest. PBEsol relaxed the atoms to 0.005 eV/Å without strain, and to 0.01 at each strain of the series. The saddle, to twice those forces, came from a minimum-mode search on 2×2×2 k-points that tested its curvature and order once but not its ends, and was mostly followed by relaxations across that mode and our own Newton steps along it. r²SCAN and RPBE each moved the atoms again, without strain. Each method has its own lattice and elastic constants, and its cutoff's middle is 390 eV in PBEsol, 450 eV in r²SCAN and 390 eV in RPBE. Each relaxed cell was searched for lower electronic states of that symmetry. A strained one starts from the unstrained structure and magnetic order, so another form may come lower under strain. Dipoles come from the stress less the perfect supercell's, averaged over the defect's own symmetry.", "known_error": "This kind missed its check against measurements. The main methods missed five measured migration volumes, all small and four of them in metals, by 93% of their mean size on average, and one in its sign. PBEsol came within 15% on average of ten activation volumes of diffusion in Cu, Ag, Au and Al, but those are mostly the vacancy's formation. Five interstitials' anisotropies at rest in bcc metals came within 4% on average, though four were measured only as one range. No compound or saddle's anisotropy was checked. The k-mesh suits the barrier and the migration volume, in which its error mostly cancels, but is coarse for each state's own relaxation volume and dipole. ", "definitions": "Strain and stress are positive in tension. The conventional cell's a lies along x and its b in the plane of x and y, and tensors are listed as xx, yy, zz, yz, xz and xy. The elastic dipole is minus the formation energy's slope in the strain, with the atoms' chemical potentials fixed. The relaxation volume is that energy's slope in the pressure, where 1 Å³ is 6.24 meV/GPa. It's the crystal's change of volume at a fixed number of sites. An atom's listed neighbours are only its nearest, and may leave out bonds that are over about a tenth longer. So these volumes and the series leave out the new site that a vacancy's atom may take elsewhere, which its formation volume and enthalpy would include. The barrier is the saddle's energy over the lowest form's, which needn't lie beside it, and leaves out the defect's formation. The migration dipole is the saddle's less the mean over the lowest form's orientations, and a positive migration volume means that pressure raises the barrier. Under biaxial strain the crystal is a film on the named plane with a free face, and under uniaxial stress a bar along the named direction with free sides, both by linear elasticity. Slopes are for the printed orientation under each equivalent plane or direction. The series takes at each sign the one that lowers the energy most, as if the defect could turn, and does so for the form and the saddle separately, so it gives the easiest copy of this hop, which needn't be enough for long-range travel. The barrier's slopes hold only while a strain splits the lowest form's orientations by less than kT.", "notes": ["Another saddle on the path lay within 0.15 eV of this one, and could become the highest under strain."], "host_crystal": {"space_group": "Fm-3m", "a_b_c_Å": {"PBEsol": [4.015, 4.015, 4.015], "r²SCAN": [3.994, 3.994, 3.994], "RPBE": [4.065, 4.065, 4.065]}, "volume_per_atom_Å3": {"PBEsol": 16.18, "r²SCAN": 15.93, "RPBE": 16.8}, "bulk_modulus_GPa": {"PBEsol": 82, "r²SCAN": 92, "RPBE": 76}, "elastic_constants_in_PBEsol_GPa": {"C11": 118, "C12": 64, "C44": 36}}, "lowest_form": {"structure_in_PBEsol": {"point_group_within_0.04_Å": "mm2", "in_words": "One Au has 11 Al at 2.76 to 2.89 Å, and lies on a site of Al, which in the perfect crystal has 12 neighbours at a mean 2.84 Å. A site of Al, which in the perfect crystal has 12 neighbours at a mean 2.84 Å, is empty, with 11 Al at 2.76 to 2.83 Å and 1 Au at 2.79 Å from its middle.", "nearest_atoms_Å": ["Au -0.99 -0.99 0.00", "Al 0.99 -0.98 1.93", "Al -0.98 0.99 1.93", "Al 0.99 -0.98 -1.93", "Al -0.98 0.99 -1.93", "Al 0.98 2.96 1.96", "Al 2.96 0.98 1.96", "Al 0.98 2.96 -1.96", "Al 2.96 0.98 -1.96", "Al 2.97 2.97 0.00", "Al -0.99 3.00 0.00", "Al 3.00 -0.99 0.00", "Al -3.03 0.99 0.00", "Al 0.99 -3.03 0.00", "Al -3.02 -1.02 2.01", "Al -1.02 -3.02 2.01", "Al -3.02 -1.02 -2.01", "Al -1.02 -3.02 -2.01", "Al -3.03 -3.03 0.00"]}, "Bader_charges_and_volumes_in_PBEsol": "Au -2.11 e and 28.5 Å³", "elastic_dipole_eV": {"PBEsol": [-2.7, -2.7, -4.3, 0.0, 0.0, -0.1], "r²SCAN": [-2.0, -2.0, -3.6, 0.0, 0.0, 0.0], "RPBE": [-2.0, -2.0, -3.3, 0.0, 0.0, -0.1]}, "relaxation_volume_Å3": {"PBEsol": -6.4, "r²SCAN": -4.5, "RPBE": -5.2}}, "saddle": {"structure_in_PBEsol": {"point_group_within_0.04_Å": "m", "in_words": "One Au has 1 Al at 2.57 Å and 9 Al at 2.74 to 2.84 Å, and lies 0.16 Å from a site of Al, which in the perfect crystal has 12 neighbours at a mean 2.84 Å. One Al lies between the sites, with 1 Au at 2.57 Å and 3 Al at 2.61 to 2.62 Å. A site of Al, which in the perfect crystal has 12 neighbours at a mean 2.84 Å, is empty, with 10 Al at 2.73 to 2.99 Å and 1 Au at 2.98 Å from its middle. A second has the same distances.", "nearest_atoms_Å": ["Au -0.81 -1.58 -0.81", "Al 0.26 0.50 0.26", "Al 1.34 -1.61 1.34", "Al -0.76 2.68 -0.76", "Al 1.30 2.67 1.30", "Al 1.22 0.54 3.19", "Al 3.19 0.54 1.22", "Al -2.76 -3.50 -0.73", "Al -0.73 -3.50 -2.76", "Al -2.75 -1.46 -2.75", "Al -2.68 0.54 3.24", "Al 3.24 0.54 -2.68", "Al -2.68 0.56 -0.70", "Al -2.67 -1.44 1.27", "Al 1.27 -1.44 -2.67", "Al -0.70 0.56 -2.68", "Al -2.69 2.52 1.27", "Al 1.27 2.52 -2.69", "Al -0.73 2.53 3.25", "Al 3.25 2.53 -0.73"]}, "Bader_charges_and_volumes_in_PBEsol": "Au -2.40 e and 28.8 Å³; Al +0.34 e and 17.5 Å³", "elastic_dipole_eV": {"PBEsol": [-2.6, 1.2, -2.6, -0.3, 0.8, -0.3], "r²SCAN": [-1.7, 3.0, -1.7, -0.2, 0.3, -0.2], "RPBE": [-1.8, 1.7, -1.8, -0.3, 0.7, -0.3]}, "relaxation_volume_Å3": {"PBEsol": -2.6, "r²SCAN": -0.2, "RPBE": -1.3}}, "hop": {"largest_moves_between_its_ends": "Al by (1.9, 0.0, -1.9) Å", "barrier_eV": {"PBEsol": 0.55, "r²SCAN": 0.7, "RPBE": 0.55}, "migration_dipole_eV": {"PBEsol": [0.6, 4.5, 0.6, -0.3, 0.8, -0.3], "r²SCAN": [0.9, 5.5, 0.9, -0.2, 0.3, -0.2], "RPBE": [0.7, 4.2, 0.7, -0.3, 0.7, -0.3]}, "migration_volume_Å3": {"PBEsol": 3.8, "r²SCAN": 4.2, "RPBE": 3.9}, "slopes_of_the_barrier": {"meV_per_%_of_biaxial_strain": {"(1 1 1)": {"PBEsol": -19, "r²SCAN": -31, "RPBE": -18}, "(1 -1 -1), (1 1 -1)": {"PBEsol": -32, "r²SCAN": -33, "RPBE": -29}, "(1 -1 1)": {"PBEsol": -3, "r²SCAN": -19, "RPBE": -3}}, "meV_per_%_of_strain_under_uniaxial_stress": {"[1 0 0], [0 0 1]": {"PBEsol": 12, "r²SCAN": 12, "RPBE": 10}, "[0 1 0]": {"PBEsol": -41, "r²SCAN": -49, "RPBE": -37}}}, "classical_rates_with_an_assumed_prefactor_of_1e13_per_s": {"at_400_°C": {"log10_of_hops_per_s": {"PBEsol": 8.9, "r²SCAN": 7.7, "RPBE": 8.9}, "factor_at_1_GPa_of_pressure": {"PBEsol": 0.67, "r²SCAN": 0.64, "RPBE": 0.66}, "range_of_the_methods_in_decades": 1.2}}}, "agreement_of_the_methods": "Each of the defect's volumes and slopes has 3 methods. Of the 8 that aren't close to zero, they agree on every sign, and their range is a median 28% of the largest size.", "series_in_PBEsol": {"hydrostatic_pressure": {"volume_change_%": [-1.5, 0.0, 1.5], "pressure_GPa": [1.28, 0.0, -1.19], "lowest_form": {"mean_distance_from_Au_to_its_11_nearest_Al_Å": [2.809, 2.823, 2.838], "mean_distance_from_an_empty_site_of_Al_to_its_neighbours_Å": [2.77, 2.784, 2.798]}, "saddle": {"mean_distance_from_Au_to_its_10_nearest_Al_Å": [2.765, 2.777, 2.788], "mean_distance_from_an_empty_site_of_Al_to_its_neighbours_less_any_that_has_left_its_site_Å": [2.831, 2.847, 2.862]}, "barrier_eV": [0.576, 0.546, 0.518]}, "biaxial_strain_on_(1 1 1)_unless_another_is_named": {"strain_%": [-2.0, -1.0, 0.0, 1.0, 2.0], "stress_GPa": [-3.16, -1.48, 0.0, 1.28, 2.36], "volume_change_per_unit_strain": 1.12, "lowest_form": {"plane": ["(1 -1 -1)", "(1 -1 -1)", null, "(1 1 1)", "(1 1 1)"], "mean_distance_from_Au_to_its_11_nearest_Al_Å": [2.805, 2.814, 2.823, 2.833, 2.843], "mean_distance_from_an_empty_site_of_Al_to_its_neighbours_Å": [2.761, 2.772, 2.784, 2.794, 2.805]}, "saddle": {"plane": ["(1 -1 1)", "(1 -1 1)", null, "(1 -1 -1)", "(1 -1 -1)"], "mean_distance_from_Au_to_its_10_nearest_Al_Å": [2.756, 2.766, 2.777, 2.783, 2.789], "mean_distance_from_an_empty_site_of_Al_to_its_neighbours_less_any_that_has_left_its_site_Å": [2.829, 2.838, 2.847, 2.86, 2.873]}, "barrier_eV": [0.555, 0.551, 0.546, 0.511, 0.472]}, "uniaxial_stress_along_[1 0 0]_unless_another_is_named": {"strain_%": [-1.0, 0.0, 1.0], "stress_GPa": [-0.74, 0.0, 0.73], "volume_change_per_unit_strain": 0.3, "lowest_form": {"direction": ["[0 0 1]", null, "[1 0 0]"], "mean_distance_from_Au_to_its_11_nearest_Al_Å": [2.819, 2.823, 2.824], "mean_distance_from_an_empty_site_of_Al_to_its_neighbours_Å": [2.78, 2.784, 2.786]}, "saddle": {"direction": ["[1 0 0]", null, "[0 1 0]"], "mean_distance_from_Au_to_its_10_nearest_Al_Å": [2.776, 2.777, 2.783], "mean_distance_from_an_empty_site_of_Al_to_its_neighbours_less_any_that_has_left_its_site_Å": [2.843, 2.847, 2.848]}, "barrier_eV": [0.548, 0.546, 0.513]}}, "run_times": ["PBEsol relaxation and search for lower states of the perfect supercell, in the DFT code (108 atoms): 37 s on 16 vCPUs (AMD EPYC).", "PBEsol relaxation and search for lower states, in the DFT code, in which at least one calculation stopped for want of memory (107 atoms): 497 s on 16 vCPUs (Intel Xeon).", "PBEsol relaxation and search for lower states, in the DFT code (107 atoms): 179 s on 32 vCPUs (Intel Xeon).", "PBEsol relaxations and searches for lower states under strain of the perfect supercell, in the DFT code, 7 runs (108 atoms): 57 to 315 s each on 16 vCPUs (AMD EPYC, Intel Xeon).", "PBEsol relaxations and searches for lower states under strain, in the DFT code, in which at least one calculation stopped for want of memory, 3 runs (107 atoms): 195 to 529 s each on 16 vCPUs (AMD EPYC, Intel Xeon).", "PBEsol relaxations and searches for lower states under strain, in the DFT code, 3 runs (107 atoms): 356 to 3,246 s each on 32 vCPUs (AMD EPYC, Intel Xeon).", "PBEsol saddle search, in the DFT code (107 atoms): 116 s on 16 vCPUs (AMD EPYC).", "PBEsol saddle search and search for lower states, in the DFT code, in which at least one calculation stopped for want of memory (107 atoms): 240 s on 16 vCPUs (AMD EPYC).", "PBEsol saddle search and search for lower states, in the DFT code (107 atoms): 599 s on 32 vCPUs (Intel Xeon).", "PBEsol saddle searches and searches for lower states under strain, in the DFT code, in which at least one calculation stopped for want of memory, 3 runs (107 atoms): 259 to 761 s each on 16 vCPUs (Intel Xeon).", "PBEsol saddle searches and searches for lower states under strain, in the DFT code, 3 runs (107 atoms): 494 to 995 s each on 32 vCPUs (AMD EPYC, AMD EPYC 9755).", "PBEsol saddle searches and searches for lower states under strain, in the DFT code, in which at least one calculation stopped for want of memory, 2 runs (107 atoms): 363 to 1,880 s each on 32 vCPUs (Intel Xeon).", "r²SCAN relaxation and search for lower states of the perfect supercell, in the DFT code (108 atoms): 38 s on 16 vCPUs (AMD EPYC).", "r²SCAN relaxation and search for lower states, in the DFT code, in which at least one calculation stopped for want of memory (107 atoms): 580 s on 16 vCPUs (Intel Xeon 6975P-C).", "r²SCAN relaxation and search for lower states, in the DFT code (107 atoms): 381 s on 32 vCPUs (AMD EPYC 9755).", "r²SCAN saddle search and search for lower states, in the DFT code, in which at least one calculation stopped for want of memory (107 atoms): 594 s on 16 vCPUs (AMD EPYC 9755).", "r²SCAN saddle search and search for lower states, in the DFT code (107 atoms): 665 s on 32 vCPUs (AMD EPYC 9755).", "RPBE relaxation and search for lower states of the perfect supercell, in the DFT code (108 atoms): 37 s on 16 vCPUs (AMD EPYC).", "RPBE relaxation and search for lower states, in the DFT code (107 atoms): 555 s on 16 vCPUs (Intel Xeon).", "RPBE saddle search and search for lower states, in the DFT code, in which at least one calculation stopped for want of memory (107 atoms): 325 s on 16 vCPUs (AMD EPYC 9755).", "RPBE saddle search and search for lower states, in the DFT code (107 atoms): 326 s on 32 vCPUs (AMD EPYC 9755)."]}